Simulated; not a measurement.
{"formula": "CoSb3", "space_group": "Im-3", "property": "relaxed structure and ground state", "method": {"name": "vdW-DF-cx", "program": "VASP 6.6.1", "in_general": "The crystal is relaxed with density functional theory in VASP, a plane-wave PAW code, using vdW-DF-cx, a nonlocal van der Waals functional, with spin. DFT starts from a learned potential's guess (PET-MAD or PET-OMat) where that lies near the starting structure, and from the starting structure too where the guess goes far. A few collinear magnetic orders are tried wherever a moment survives, and the relaxation keeps the starting symmetry unless such an order lowers it. All this is at 0 K, for perfectly ordered crystals, without zero-point energy, spin–orbit coupling or a Hubbard U. VASP gives the energies, forces and stresses, and our own optimiser moves the atoms and the cell, with the stress corrected for the finite cutoff."}, "values": {"volume_Å3_per_atom": 22.91, "density_g_per_cm3": 7.69, "formation_energy_eV_per_atom": -0.19, "band_gap_eV": 0.23, "least_direct_gap_eV": 0.23, "magnetic_order": "none"}, "structure": {"cell": {"a": 9.016}, "sites": [["Co", "8c", 0.25, 0.25, 0.25], ["Sb", "24g", 0, 0.1594, 0.3331]], "relaxed_in": "vdW-DF-cx", "starting_structure": "a measured one from the Crystallography Open Database", "before_relaxation": {"space_group": "Im-3", "cell": {"a": 9.035}, "sites": [["Co", "8c", 0.25, 0.25, 0.25], ["Sb", "24g", 0, 0.1602, 0.3351]]}}, "measured": ["Measured at an unlisted temperature: a = 9.035 Å (Acta Chemica Scandinavica A 28, 99, 1974; COD 9015513). The relaxed volume is 0.6% smaller. In the measured cell, the relaxed fractional coordinates put every atom within 0.02 Å of its measured place."], "notes_on_the_results": {"notes": ["Relaxed CoSb₃: space group Im-3, 16 atoms in the primitive cell, 22.91 Å³ per atom, 7.69 g/cm³", "Neighbours: Co has 6 Sb at 2.51 Å [octahedron, angles 86 to 94°]. Sb has 2 Co at 2.51 Å (128° apart) and 2 Sb at 2.87 and 3.01 Å.", "Formation energy: −0.190 eV per atom, from ferromagnetic hcp Co (space group P6_3/mmc) and rhombohedral Sb (space group R-3m).", "Magnetism: no moments survive from a start with parallel spins.", "Band gap (vdW-DF-cx): 0.23 eV, direct, at Γ."]}, "run_times": {"this_calculation": ["VASP, vdW-DF-cx single point, 4 runs (16 atoms): from 56 s (3×3×3 k-mesh, light settings) to 1.7 min (3×3×3 k-mesh, spin-polarised, light settings) on 32 vCPUs, summing to 5.9 min.", "The learned potential PET-OMat, finite-difference Hessian to precondition DFT's relaxation (16 atoms): 12 s on 4 vCPUs (AMD EPYC).", "VASP, vdW-DF-cx relaxation (16 atoms, 3×3×3 k-mesh, 4 steps): 4.5 min on 32 vCPUs (AMD EPYC).", "VASP, vdW-DF-cx single point with band energies (16 atoms, 4×4×4 k-mesh, bands at 42 k-points): 8.6 min on 32 vCPUs (AMD EPYC).", "Together these used 10 vCPU-hours."]}}